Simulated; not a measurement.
{"formula": "CoNi2Cu2", "space_group": "P-3m1", "property": "magnetocrystalline anisotropy and orbital moments", "method": {"name": "r²SCAN with spin–orbit coupling, in the projected form, by second variation, summed by tetrahedra", "program": "dft", "known_error": "On 20 ferromagnetic metals in our tests, given their measured structures and orders, it had the measured easy direction for 16 and the anisotropy constant within a factor of two for 10, but another order can reverse its sign. r²SCAN has no unique form for spins that can tilt. On 60 random magnets with small cells, in the DFT code but with smearing, older PAW data and coarser k-meshes, the spin–orbit part in its multicollinear form, which we trust less, differed from the projected form's by a median of 21%, and had the other sign for 6. In the projected form, second variation came within 10% of self-consistent runs for 56 of the 58 of those that had both."}, "notes": ["The anisotropy field is 2K/M, the magnetic hardness is √(K/μ₀M²), and the bound on the energy product is for a coercivity as large as that field.", "The anisotropy is for 0 K, and includes the dipolar energy. We haven't tested the orbital moments against measurements.", "The remaining notes are on the crystal's structure and ground state.", "r²SCAN puts the magnetic metals Cr, Fe and Co too low in energy beside many of their compounds, so one that has been made can seem unstable, most of all where that element is among its competing phases.", "r²SCAN can give a metal moments that are too large, or that the real one lacks, and can choose the wrong order."], "caution": "The crystal's structure or ground state is in some doubt; see the notes after the results.", "structure": {"cell": {"a": 2.478, "c": 10.25}, "sites": [["Co", "1a", 0, 0, 0], ["Ni", "2d", "1/3", "2/3", 0.1949], ["Cu", "2d", "1/3", "2/3", 0.6024]], "relaxed_in": "r²SCAN", "starting_structure": "a calculated one from the Alexandria database"}, "values": {"anisotropy_constant_MJ_per_m3": 0.48, "anisotropy_energy_meV_per_magnetic_atom": 0.055, "easy_axis": "c", "direction_is_clear_of_the_k_point_error": true, "anisotropy_field_T": 1.8, "magnetic_hardness_parameter": 1.14, "bound_on_the_energy_product_kJ_per_m3": 92, "spin_magnetisation_T": 0.68, "orbital_moments_μB": {"spins along c": {"Co": 0.082, "Ni": 0.048}, "spins along a": {"Co": 0.078, "Ni": 0.045}}}, "ground_state": {"method": "r²SCAN", "program": "dft", "energy_above_hull_meV_per_atom": 36, "magnetic_order": "ferromagnetic", "kind_of_order_is_decided_in_this_method": false}, "notes_on_the_results": {"notes": ["Spin–orbit coupling is added to the collinear state by second variation. In r²SCAN the spin moments within atomic spheres are Co 2.00, Ni 0.71 μB. The magnetic atoms are taken to be those of Co and Ni.", "The easy axis is c. Spins at right angles to it, along a, cost 0.055 meV per magnetic atom more, so K = 0.48 MJ/m³, to within about 0.06 from the k-points and how they are summed.", "In meV per magnetic atom, the energy along a less that along c is made of +0.083 from spin–orbit coupling in second variation with smearing, −0.005 from removing the smearing and −0.023 from the dipolar fields between the atoms (without a sample's shape). Half the change in each element's spin–orbit energy is Co +0.053, Ni +0.031, Cu −0.001. That splits what two elements cause together equally between them, and would add up to the first part if second order were exact.", "Orbital moments are means over a site's atoms, projected on orthogonalised (Löwdin) atomic orbitals, in second variation, and positive where parallel to the atom's spin.", "The dipolar part is summed over the spin density of the run without spin–orbit coupling. It leaves out each atom's field on itself, taking an atom to be all the points that lie nearest to it.", "In its projected form, r²SCAN sees the spin density only along the direction that is being tested, so a tilt of the spins away from that direction has no exchange field.", "The finest k-mesh has 7,200 points. The directions' energies are summed on it by tetrahedra, which have no smearing but converge more slowly with the k-mesh. The density, the spin and orbital moments and the elements' shares have a Gaussian smearing of 0.1 eV. The PAW data and the cutoff, of 561 eV, are the defaults of the DFT code.", "The remaining notes are on the crystal's structure and ground state.", "The magnetic order is undecided, since the lowest states are too close to rank with confidence."]}, "run_times": {"this_property": ["r²SCAN single point (5 atoms, 900 k-points, spin-polarised): 13 s on 4 vCPUs (Intel Xeon).", "NumPy and SciPy, dipolar sum over the spin density: 2 s on 4 vCPUs (Intel Xeon).", "r²SCAN single point with force-theorem magnetic anisotropy, continued from the converged state (5 atoms, 900 k-points, 7,200-point k-mesh for the non-self-consistent bands, spin-polarised): 94 s on 4 vCPUs (Intel Xeon).", "Together these used 7.3 vCPU-minutes."]}}